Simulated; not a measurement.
{"formula": "Ca2Mg3Rh", "space_group": "R-3m", "property": "orbital make-up of the electronic states", "method": {"name": "r²SCAN, with Löwdin's projections of the states", "program": "our DFT code", "known_error": "In our tests on 61 crystals, our DFT code and VASP agreed within 0.05 eV on a centre and 1 point on a share nine times in ten, but another choice of orbitals often changes a share by 10 to 60% of itself, and typically moves a centre by 0.1 eV, or by 0.3 for an early metal's d and 0.7 for a metal's p."}, "notes": ["Our DFT code projects the states on free atoms' orbitals, made orthogonal by Löwdin's method, and our own script averages over energy, so counts and shares are approximate.", "The remaining notes are on the crystal's structure and ground state.", "r²SCAN can give a metal moments that are too large, or that the real one lacks, and can choose the wrong order."], "caution": "Some of these results are doubtful; see the notes after them.", "values": {"filled_shells": null, "shares_at_the_fermi_level_percent": null}, "structure": {"cell": {"a": 5.993, "c": 13.755}, "sites": [["Ca", "6c", 0, 0, 0.3721], ["Mg", "9d", 0.5, 0, 0.5], ["Rh", "3a", 0, 0, 0]], "relaxed_in": "r²SCAN", "starting_structure": "a calculated one from the Alexandria database"}, "ground_state": {"method": "r²SCAN", "program": "our DFT code", "energy_above_hull_meV_per_atom": 98, "magnetic_order": "ferromagnetic"}, "notes_on_the_results": {"notes": ["A run for this analysis departs from the ground state's: a moment differs by 1.06 μB. So one of the two isn't converged, or they are in different states. For that reason its figures, which follow, don't count as the crystal's values. Filled states per atom, of the shells that this analysis covers, with their centre, and in brackets their mean energies around the 10% and the 90% mark: Rh 4d, 9.0 electrons at −1.70 eV (−2.48 to −0.92). Energies are from the Fermi level, and states are counted down to −12 eV. A shell may have gaps between its marks, and a little weight in a distant band can pull either one far out.", "A run for this analysis departs from the ground state's: a moment differs by 1.06 μB. So one of the two isn't converged, or they are in different states. For that reason its figures, which follow, don't count as the crystal's values. States at the Fermi level, per eV and per atom of each element: Ca 3d 0.289 and Rh 4d 0.390. So the states there are 32% Ca 3d, 22% Rh 4d and 46% in other orbitals. The d shell of Ca is wide enough to take in part of its neighbours' states, so its share can be too high. All the states, of both spins, per eV and atom: 0.300 at the Fermi level. Below it they average 0.747 over 0.3 eV and 0.623 over 1.5 eV, and above it 0.676 and 0.688. Averaged over about 0.1 eV, the curve that gives those means has 0.774 at its own Fermi level, so the figures at the Fermi level depend much on how the states are smeared and sampled. Within 1.5 eV of the Fermi level, and averaged over about 0.1 eV, that density is highest (1.66) at the lower end of that range. It is lowest (0.35) at −0.50 eV.", "The remaining notes are on the crystal's structure and ground state.", "The ground state leaves out spin–orbit coupling, which is strong on Rh, and can change or remove the moments, and with them the order and any gap."]}, "run_times": {"this_property": ["Our DFT code, r²SCAN single point with density of states, 8 runs (6 atoms, 14×14×14 k-mesh for the density of states, spin-polarised): from 30 s (8×8×8 k-mesh) to 50 s (11×11×11 k-mesh) on 16 vCPUs, summing to 5.1 min.", "Of these, the runs added for the analysis of the shells (methods run: r²SCAN) used 41 vCPU-minutes.", "Of these, the runs added for the analysis of the Fermi level (methods run: r²SCAN) used 42 vCPU-minutes.", "A calculation may also rest on runs that weren't added for it."]}}